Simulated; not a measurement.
{"series": "Knocking atoms off bare amorphous HfO₂, then modified (added HF: 12 in the cell, or 10.0 per nm²), along the normal", "what_changes": "the kicked atoms", "about": "These values are gathered from the members' own records, and the series may have further members that aren't given here. A pair of members is compared in the methods that have both. The methods disagree on it if two put it in opposite orders, each by more than any stated margin, and it's otherwise too close to tell if one is within that margin. Signs are counted likewise. A percentage is null where the mean size is within the margin. Agreement between methods doesn't show that they're right.", "quantities": [{"quantity": "the least kick that takes it off, in eV", "methods_and_checks": ["Molecular dynamics in r²SCAN in VASP, on few k-points, with each threshold found to within 3%. Where surfaces are compared, each has one site, chosen for its few bonds to the host, and beside a foreign atom if any is. It needn't be the easiest site. A group's atoms all get the same velocity, and the threshold for a recoil of just one of them could be quite different. A sample was searched again in other functionals. Three thresholds in r²SCAN were checked against electron-beam damage. A threshold's largest part is the energy to free an atom, which was checked by 24 elements' cohesive energies, without zero-point or spin–orbit terms. In r²SCAN those are a mean of 0.36 eV (6%) off, and the differences between elements 0.51 eV (25%), of which 94% have the right sign. The three thresholds meet the marks that were set beforehand, and those differences miss theirs, of 20%. Neither check has a surface of this sort, so it's unchecked."], "members": [{"member": "H from atom 94, with 1 bond to F", "note": "After a weaker kick it comes back while moving fast sideways, and might then bounce off.", "r²SCAN": 7.51}, {"member": "HF from atom 99, with 1 bond to Hf", "note": "Its own record lists doubts.", "r²SCAN": 1.52}, {"member": "HfF₃(OH₂) from atom 82, with 3 bonds to F", "note": "HfF₄ leaves. Its own record lists doubts.", "r²SCAN": 5.16}]}, {"quantity": "the frozen removal energy, in eV", "methods_and_checks": ["In VASP, on few k-points. The energy to take the kicked atoms far away with every atom frozen, theirs and the slab's, as single points on the r²SCAN structure. The slab and the free atoms are each neutral, and each the lowest that a few starting spins led to. The other methods start from r²SCAN's electronic states, and only rVV10 has long-range dispersion. Nothing relaxes, so it's more than a desorption energy. It can't be measured."], "members": [{"member": "H from atom 94, with 1 bond to F", "r²SCAN": 6.01, "r²SCAN+rVV10": 6.04, "PBEsol": 6.02, "RPBE": 5.44, "HSE06": 6.44}, {"member": "HF from atom 99, with 1 bond to Hf", "note": "Its own record lists doubts.", "r²SCAN": 1.66, "r²SCAN+rVV10": 1.77, "PBEsol": 1.61, "RPBE": 1.01, "HSE06": 1.49}, {"member": "HfF₃(OH₂) from atom 82, with 3 bonds to F", "note": "Its own record lists doubts.", "r²SCAN": 10.84, "r²SCAN+rVV10": 11.22, "PBEsol": 10.34, "RPBE": 8.71, "HSE06": 11.11}], "agreement": {"margin": 0.1, "all methods": {"on_each_member's_sign": {"agree": 3, "disagree": 0}, "on_each_pair's_order": {"agree": 3, "disagree": 0}}, "r²SCAN+rVV10 against r²SCAN": {"on_each_member's_sign": {"agree": 3, "disagree": 0}, "on_each_pair's_order": {"agree": 3, "disagree": 0}, "mean_difference": 0.173, "mean_absolute_difference_as_percent_of_the_mean_size": 2.8, "mean_absolute_difference_in_changes_between_members_as_percent_of_their_mean_size": 3.8}, "PBEsol against r²SCAN": {"on_each_member's_sign": {"agree": 3, "disagree": 0}, "on_each_pair's_order": {"agree": 3, "disagree": 0}, "mean_difference": -0.18, "mean_absolute_difference_as_percent_of_the_mean_size": 3.0, "mean_absolute_difference_in_changes_between_members_as_percent_of_their_mean_size": 5.6}, "RPBE against r²SCAN": {"on_each_member's_sign": {"agree": 3, "disagree": 0}, "on_each_pair's_order": {"agree": 3, "disagree": 0}, "mean_difference": -1.12, "mean_absolute_difference_as_percent_of_the_mean_size": 18.1, "mean_absolute_difference_in_changes_between_members_as_percent_of_their_mean_size": 17.0}, "HSE06 against r²SCAN": {"on_each_member's_sign": {"agree": 3, "disagree": 0}, "on_each_pair's_order": {"agree": 3, "disagree": 0}, "mean_difference": 0.177, "mean_absolute_difference_as_percent_of_the_mean_size": 4.7, "mean_absolute_difference_in_changes_between_members_as_percent_of_their_mean_size": 6.5}}}]}